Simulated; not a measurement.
{"material": "WRh₃ on O-terminated diamond(001)", "family": "contacts to diamond", "design": {"semiconductor": "diamond", "face": "(001)", "contact": "WRh3", "termination": "O"}, "name": "WRh₃ on O-terminated diamond(001)", "semiconductor": "diamond", "semiconductor_face": "(001)", "contact": "WRh3", "contact_structure": "relaxed from COD 1523678", "contact_space_group": "P6_3/mmc", "spin": "none, so any magnetic order is left out", "terminating_element": "O", "segregated_element": null, "method": "Periodic cells of alternating semiconductor and contact, each with two interfaces and its own orientation of the contact, which takes the strain. The learned potential PET-MAD chose each cell's endings and arrangement. Our DFT code then relaxed all but the semiconductor's middle in r²SCAN (PAW, 480 eV). A barrier joins r²SCAN's Fermi level to the bulk's HSE06 band edges through the electrostatic potential in that middle, with spin–orbit coupling in the valence edge. It and the interface energy are means of the cell's two interfaces. The interface energy is against the bulk semiconductor and the strained contact, whose strain energy is the learned potential's, at the chemical potentials given, which are in the middle of any range that is left free, and against the pure element for any added atoms. That with no reservoir has each cell at the potentials that favour it least, of those that the two crystals allow. A relaxation has settled once its forces are under 0.12 eV/Å and the next step promises under 0.03 eV, or once they are under 0.35 eV/Å and two steps have gained under 0.03 eV.", "check_against_measurements": {"summary": "This method failed its comparison with measurements on such contacts. Against published hole barriers of 38 contacts on bare or terminated diamond, it was 0.62 eV off (root mean square), and 0.31 eV too high on average. The difference between two contacts or terminations was 0.66 eV off, which ties with the 0.67 eV of predicting none. Compounds and interface energies are unchecked. That comparison came before terminated faces were made to keep their order, and a rerun of most of those cases was no better. The calculated gap is 5.30 eV, against a measured 5.47 (as quoted by Baumann and Nemanich, Journal of Applied Physics 83, 2072, 1998). So these values are this method's, and aren't known to be a real contact's.", "properties": {}}, "notes": ["the interface energy includes the added atoms' binding, against their own gas or crystal, so it can be negative", "every interface is clean and at 0 K; the search lets the outer 3 to 4 Å of each crystal mix, which for a reactive metal can take up most or all of the contact, as that may be only 11 Å thick", "the search is short and can miss the lowest arrangement, and the barriers have no image lowering or band bending", "the k-mesh is shifted to leave out the zone's centre, so states at a band's very edge aren't sampled; a negative barrier means that the Fermi level lies in the band, and its size is rough", "VASP supplied the band edges' small steps from the k-mesh to the true extrema, and the spin–orbit shift", "each face has one terminating atom for each of its outer atoms, and the search favoured arrangements that keep that layer on it under the contact"], "electron_barrier_eV": 3.37, "hole_barrier_eV": 1.93, "hse06_band_gap_eV": 5.3, "interface_energy_J_per_m2": -0.24, "interface_energy_with_no_reservoir_J_per_m2": -0.24, "values_are": "means over the cells", "cells_without_a_result": 0, "barrier_standard_error_eV": 0.37, "barrier_standard_error_is": "from the 0.52 eV by which such a contact's cells usually scatter", "chemical_potentials_against_the_elements_eV": {"C": 0.0, "W": -0.56, "Rh": -0.19}, "cells": [{"contact_face": "(20-21)", "contact_strains_percent": [5.6, -0.1], "area_angstrom2": 57.1, "formula": "C162O18Rh42W14", "electron_barrier_eV": 3.23, "hole_barrier_eV": 2.07, "interface_energy_J_per_m2": -0.13, "rough_electron_barriers_at_the_semiconductors_upper_and_lower_faces_from_the_field_in_its_middle_eV": [3.28, 3.18], "k_mesh": [6, 4, 1], "largest_force_eV_per_angstrom": 0.126, "relaxation_settled": true, "thickest_mixed_layer_angstrom": 0.0, "contact_atoms": 56, "contact_atoms_over_3.6_angstrom_from_the_semiconductors": 40, "structure_from_the_learned_potential": {"lattice_angstrom": [[2.518, 5.035, 0.0], [-10.071, 2.518, 0.0], [-2.923, 0.009, 33.378]], "species": ["Rh", "Rh", "Rh", "W", "Rh", "Rh", "W", "Rh", "Rh", "Rh", "Rh", "W", "Rh", "Rh", "Rh", "W", "O", "O", "O", "O", "O", "O", "O", "O", "O", "C", "C", "C", "C", "C", "C", "C", "C", "C", "C", "C", "C", "C", "C", "C", "C", "C", "C", "C", "C", "C", "C", "C", "C", "C", "C", "C", "C", "C", "C", "C", "C", "C", "C", "C", "C", "C", "C", "C", "C", "C", "C", "C", "C", "C", "C", "C", "C", "C", "C", "C", "C", "C", "C", "C", "C", "C", "C", "C", "C", "C", "C", "C", "C", "C", "C", "C", "C", "C", "C", "C", "C", "C", "C", "C", "C", "C", "C", "C", "C", "C", "C", "C", "C", "C", "C", "C", "C", "C", "C", "C", "C", "C", "C", "C", "C", "C", "C", "C", "C", "C", "C", "C", "C", "C", "C", "C", "C", "C", "C", "C", "C", "C", "C", "C", "C", "C", "C", "C", "C", "C", "C", "C", "C", "C", "C", "C", "C", "C", "C", "C", "C", "C", "C", "C", "C", "C", "C", "C", "C", "C", "C", "C", "C", "C", "C", "C", "C", "C", "C", "C", "C", "C", "C", "C", "C", "C", "C", "C", "C", "C", "C", "O", "O", "O", "O", "O", "O", "O", "O", "O", "Rh", "W", "Rh", "Rh", "W", "Rh", "Rh", "Rh", "Rh", "W", "Rh", "Rh", "W", "Rh", "Rh", "Rh", "Rh", "Rh", "Rh", "W", "W", "Rh", "Rh", "Rh", "Rh", "Rh", "Rh", "W", "W", "Rh", "Rh", "Rh", "Rh", "Rh", "Rh", "W", "W", "Rh", "Rh", "Rh"], "cartesian_positions_angstrom": [[-5.532, 3.659, -12.479], [0.697, 4.819, -12.493], [-4.292, 6.188, -12.411], [-0.53, 2.34, -12.374], [-3.172, 2.294, -12.291], [-8.179, 3.573, -12.102], [-6.945, 6.039, -11.982], [-2.002, 4.761, -12.054], [-0.236, 0.544, -10.51], [-5.06, 1.935, -10.505], [0.926, 3.116, -10.4], [-0.295, 5.476, -10.235], [-5.319, 6.853, -10.127], [-6.396, 4.347, -10.106], [-1.888, 2.77, -10.129], [-3.834, 4.692, -10.156], [-2.984, 5.002, -8.486], [-0.575, 5.098, -8.343], [0.686, 2.448, -8.237], [-6.913, 5.056, -8.171], [-1.678, 2.578, -8.027], [1.573, 5.016, -7.915], [-3.99, 2.52, -7.891], [-8.678, 2.506, -7.871], [-6.327, 2.535, -7.849], [0.172, 5.045, -7.248], [0.036, 2.509, -7.179], [-2.668, 2.531, -7.137], [-3.132, 5.026, -7.086], [-9.95, 2.506, -7.07], [-7.375, 5.024, -7.053], [-5.1, 2.523, -7.041], [-7.514, 2.509, -7.035], [-4.647, 5.034, -6.882], [0.005, 3.783, -6.333], [-2.534, 1.25, -6.297], [-2.631, 3.774, -6.258], [0.029, 1.266, -6.249], [-2.6, 6.278, -6.234], [-7.501, 6.285, -6.215], [-7.539, 3.779, -6.203], [-5.04, 3.792, -6.17], [-5.005, 6.278, -6.168], [-1.282, 3.794, -5.417], [-3.795, 1.212, -5.387], [-1.264, 1.267, -5.387], [1.264, 3.775, -5.368], [-8.807, 3.799, -5.333], [-6.271, 6.282, -5.312], [-6.284, 3.799, -5.305], [-3.788, 3.736, -5.278], [-3.774, 6.327, -5.267], [-1.262, 2.516, -4.488], [-1.268, 5.026, -4.48], [1.252, 5.044, -4.474], [1.258, 2.525, -4.454], [-3.779, 2.489, -4.443], [-8.808, 2.522, -4.445], [-6.29, 5.043, -4.425], [-6.29, 2.534, -4.417], [-3.777, 5.032, -4.418], [-7.553, 2.518, -3.561], [-7.553, 5.036, -3.561], [-5.036, 2.518, -3.561], [-5.036, 5.036, -3.561], [-2.518, 2.518, -3.561], [-2.518, 5.036, -3.561], [0.0, 0.0, -3.561], [0.0, 2.518, -3.561], [0.0, 5.036, -3.561], [-7.553, 3.777, -2.67], [-7.553, 6.294, -2.67], [-5.036, 3.777, -2.67], [-5.036, 6.294, -2.67], [-2.518, 3.777, -2.67], [-5.036, 1.259, -2.67], [0.0, 1.259, -2.67], [0.0, 3.777, -2.67], [-2.518, 1.259, -2.67], [-3.777, 6.294, -1.78], [-6.294, 3.777, -1.78], [-3.777, 1.259, -1.78], [-3.777, 3.777, -1.78], [-1.259, 1.259, -1.78], [-1.259, 3.777, -1.78], [-6.294, 6.294, -1.78], [-8.812, 3.777, -1.78], [1.259, 3.777, -1.78], [-6.294, 2.518, -0.89], [-6.294, 5.036, -0.89], [-3.777, 2.518, -0.89], [-3.777, 5.036, -0.89], [-1.259, 2.518, -0.89], [-1.259, 5.036, -0.89], [-8.812, 2.518, -0.89], [1.259, 2.518, -0.89], [1.259, 5.036, -0.89], [-2.518, 5.036, 0.0], [-5.036, 2.518, 0.0], [0.0, 5.036, 0.0], [-2.518, 2.518, 0.0], [0.0, 0.0, 0.0], [0.0, 2.518, 0.0], [-5.036, 5.036, 0.0], [-7.553, 2.518, 0.0], [-7.553, 5.036, 0.0], [-2.518, 6.294, 0.89], [-5.036, 3.777, 0.89], [-2.518, 1.259, 0.89], [-2.518, 3.777, 0.89], [0.0, 1.259, 0.89], [0.0, 3.777, 0.89], [-5.036, 6.294, 0.89], [-7.553, 3.777, 0.89], [-7.553, 6.294, 0.89], [-1.259, 3.777, 1.78], [-3.777, 1.259, 1.78], [1.259, 3.777, 1.78], [-1.259, 1.259, 1.78], [-6.294, 6.294, 1.78], [-8.812, 3.777, 1.78], [-3.777, 3.777, 1.78], [-3.777, 6.294, 1.78], [-6.294, 3.777, 1.78], [-1.259, 5.036, 2.67], [-3.777, 2.518, 2.67], [1.259, 5.036, 2.67], [-1.259, 2.518, 2.67], [-8.812, 2.518, 2.67], [1.259, 2.518, 2.67], [-3.777, 5.036, 2.67], [-6.294, 2.518, 2.67], [-6.294, 5.036, 2.67], [0.0, 2.518, 3.561], [0.0, 5.036, 3.561], [-7.553, 5.036, 3.561], [0.0, 0.0, 3.561], [-5.036, 5.036, 3.561], [-7.553, 2.518, 3.561], [-2.518, 2.518, 3.561], [-2.518, 5.036, 3.561], [-5.036, 2.518, 3.561], [-5.031, 6.292, 4.44], [-7.551, 6.296, 4.44], [-7.553, 3.781, 4.435], [-5.028, 3.771, 4.441], [-0.004, 1.27, 4.452], [-2.516, 6.289, 4.446], [-2.511, 3.768, 4.462], [-0.005, 3.788, 4.463], [-2.517, 1.252, 4.469], [-6.293, 6.277, 5.308], [-8.811, 3.783, 5.31], [-3.773, 6.306, 5.327], [-6.294, 3.776, 5.315], [-3.775, 3.761, 5.33], [1.263, 3.799, 5.334], [-3.786, 1.232, 5.354], [-1.253, 1.28, 5.38], [-1.259, 3.774, 5.396], [-8.798, 2.501, 6.151], [1.28, 2.553, 6.187], [-3.788, 5.055, 6.187], [-6.298, 4.994, 6.214], [-3.803, 2.464, 6.214], [-6.31, 2.553, 6.231], [1.295, 5.066, 6.255], [-1.243, 2.536, 6.324], [-1.27, 5.01, 6.319], [-5.029, 5.02, 7.06], [-7.605, 2.525, 7.07], [-7.558, 5.019, 7.08], [-9.976, 2.542, 7.104], [-5.057, 2.517, 7.115], [-2.605, 2.523, 7.167], [0.037, 5.033, 7.182], [-2.61, 5.035, 7.189], [0.103, 2.514, 7.197], [-5.1, 6.289, 7.885], [-7.423, 6.285, 7.895], [-4.702, 3.782, 7.911], [-2.395, 1.271, 7.969], [-7.988, 3.763, 7.957], [0.51, 1.256, 7.988], [-3.067, 3.758, 8.006], [-2.711, 6.324, 8.046], [0.2, 3.786, 8.101], [-6.255, 6.247, 8.716], [-3.994, 6.332, 8.728], [1.57, 3.828, 8.742], [-1.837, 1.29, 9.044], [-4.343, 1.317, 9.089], [-0.592, 3.819, 9.146], [-5.198, 3.768, 9.192], [-7.628, 3.773, 9.287], [-2.874, 3.625, 9.37], [-9.342, 3.916, 10.37], [-4.213, 2.76, 10.642], [-2.565, 5.162, 10.774], [-8.022, 6.412, 10.85], [-0.443, 3.688, 11.106], [-1.806, 1.265, 11.123], [-6.806, 2.627, 11.131], [-5.51, 5.094, 11.143], [-2.473, 3.353, 12.733], [-7.549, 4.619, 12.684], [-6.329, 7.139, 12.751], [-1.224, 5.867, 12.862], [-3.894, 5.852, 12.973], [-0.084, 1.972, 13.041], [-5.125, 3.242, 13.081], [1.117, 4.552, 13.173], [-5.856, 5.32, 14.734], [-2.087, 1.565, 14.827], [-7.145, 2.776, 14.78], [-0.855, 4.047, 14.811], [-9.787, 2.71, 15.159], [-3.493, 3.973, 15.132], [-8.538, 5.193, 15.118], [-4.779, 1.463, 15.185], [0.83, 4.749, 16.831], [-5.502, 3.521, 16.812], [-0.435, 2.231, 16.861], [-4.234, 5.982, 16.821], [-3.096, 2.164, 17.187], [-6.893, 5.933, 17.148], [-1.833, 4.634, 17.186], [-8.161, 3.411, 17.193], [-5.092, 1.641, 18.79], [1.21, 2.97, 18.921], [-3.859, 4.168, 18.873], [-0.048, 0.436, 18.892], [-6.499, 4.129, 19.178], [-0.19, 5.385, 19.236], [-5.264, 6.602, 19.194], [-1.475, 2.819, 19.238]]}, "structure_relaxed_in_r2scan": {"lattice_angstrom": [[2.518, 5.035, 0.0], [-10.071, 2.518, 0.0], [-2.649, 0.136, 33.253]], "species": ["Rh", "Rh", "Rh", "W", "Rh", "Rh", "W", "Rh", "Rh", "Rh", "Rh", "W", "Rh", "Rh", "Rh", "W", "O", "O", "O", "O", "O", "O", "O", "O", "O", "C", "C", "C", "C", "C", "C", "C", "C", "C", "C", "C", "C", "C", "C", "C", "C", "C", "C", "C", "C", "C", "C", "C", "C", "C", "C", "C", "C", "C", "C", "C", "C", "C", "C", "C", "C", "C", "C", "C", "C", "C", "C", "C", "C", "C", "C", "C", "C", "C", "C", "C", "C", "C", "C", "C", "C", "C", "C", "C", "C", "C", "C", "C", "C", "C", "C", "C", "C", "C", "C", "C", "C", "C", "C", "C", "C", "C", "C", "C", "C", "C", "C", "C", "C", "C", "C", "C", "C", "C", "C", "C", "C", "C", "C", "C", "C", "C", "C", "C", "C", "C", "C", "C", "C", "C", "C", "C", "C", "C", "C", "C", "C", "C", "C", "C", "C", "C", "C", "C", "C", "C", "C", "C", "C", "C", "C", "C", "C", "C", "C", "C", "C", "C", "C", "C", "C", "C", "C", "C", "C", "C", "C", "C", "C", "C", "C", "C", "C", "C", "C", "C", "C", "C", "C", "C", "C", "C", "C", "C", "C", "C", "C", "O", "O", "O", "O", "O", "O", "O", "O", "O", "Rh", "W", "Rh", "Rh", "W", "Rh", "Rh", "Rh", "Rh", "W", "Rh", "Rh", "W", "Rh", "Rh", "Rh", "Rh", "Rh", "Rh", "W", "W", "Rh", "Rh", "Rh", "Rh", "Rh", "Rh", "W", "W", "Rh", "Rh", "Rh", "Rh", "Rh", "Rh", "W", "W", "Rh", "Rh", "Rh"], "cartesian_positions_angstrom": [[-5.769, 3.523, -12.421], [0.45, 4.703, -12.476], [-4.556, 6.093, -12.359], [-0.819, 2.257, -12.356], [-3.417, 2.045, -12.222], [-8.435, 3.436, -12.069], [-7.186, 5.947, -11.964], [-2.302, 4.645, -11.928], [-0.508, 0.481, -10.479], [-5.28, 1.88, -10.417], [0.698, 3.009, -10.407], [-0.51, 5.341, -10.219], [-5.553, 6.785, -10.053], [-6.687, 4.253, -10.086], [-2.137, 2.717, -10.113], [-4.219, 4.754, -9.786], [-2.851, 5.093, -8.466], [-0.568, 5.068, -8.305], [0.572, 2.424, -8.301], [-7.114, 5.07, -8.214], [-1.752, 2.595, -8.067], [1.568, 5.006, -7.906], [-4.019, 2.517, -7.887], [-8.69, 2.492, -7.867], [-6.339, 2.556, -7.838], [0.198, 5.046, -7.239], [0.077, 2.5, -7.18], [-2.688, 2.537, -7.148], [-3.097, 5.048, -7.101], [-9.945, 2.504, -7.063], [-7.412, 5.03, -7.042], [-5.12, 2.527, -7.033], [-7.516, 2.512, -7.029], [-4.675, 5.028, -7.054], [0.03, 3.784, -6.335], [-2.53, 1.254, -6.295], [-2.633, 3.791, -6.27], [0.039, 1.264, -6.244], [-2.604, 6.278, -6.23], [-7.495, 6.288, -6.208], [-7.535, 3.78, -6.2], [-5.032, 3.796, -6.193], [-4.998, 6.274, -6.198], [-1.28, 3.793, -5.43], [-3.798, 1.21, -5.386], [-1.261, 1.272, -5.378], [1.27, 3.779, -5.358], [-8.799, 3.795, -5.324], [-6.262, 6.281, -5.318], [-6.28, 3.797, -5.312], [-3.796, 3.75, -5.292], [-3.784, 6.315, -5.279], [-1.262, 2.528, -4.489], [-1.266, 5.021, -4.482], [1.255, 5.043, -4.468], [1.261, 2.527, -4.451], [-3.779, 2.495, -4.452], [-8.804, 2.52, -4.443], [-6.29, 5.039, -4.433], [-6.291, 2.529, -4.424], [-3.782, 5.033, -4.423], [-7.553, 2.518, -3.561], [-7.553, 5.036, -3.561], [-5.036, 2.518, -3.561], [-5.036, 5.036, -3.561], [-2.518, 2.518, -3.561], [-2.518, 5.036, -3.561], [0.0, 0.0, -3.561], [0.0, 2.518, -3.561], [0.0, 5.036, -3.561], [-7.553, 3.777, -2.67], [-7.553, 6.294, -2.67], [-5.036, 3.777, -2.67], [-5.036, 6.294, -2.67], [-2.518, 3.777, -2.67], [-5.036, 1.259, -2.67], [0.0, 1.259, -2.67], [0.0, 3.777, -2.67], [-2.518, 1.259, -2.67], [-3.777, 6.294, -1.78], [-6.294, 3.777, -1.78], [-3.777, 1.259, -1.78], [-3.777, 3.777, -1.78], [-1.259, 1.259, -1.78], [-1.259, 3.777, -1.78], [-6.294, 6.294, -1.78], [-8.812, 3.777, -1.78], [1.259, 3.777, -1.78], [-6.294, 2.518, -0.89], [-6.294, 5.036, -0.89], [-3.777, 2.518, -0.89], [-3.777, 5.036, -0.89], [-1.259, 2.518, -0.89], [-1.259, 5.036, -0.89], [-8.812, 2.518, -0.89], [1.259, 2.518, -0.89], [1.259, 5.036, -0.89], [-2.518, 5.036, 0.0], [-5.036, 2.518, 0.0], [0.0, 5.036, 0.0], [-2.518, 2.518, 0.0], [0.0, 0.0, 0.0], [0.0, 2.518, 0.0], [-5.036, 5.036, 0.0], [-7.553, 2.518, 0.0], [-7.553, 5.036, 0.0], [-2.518, 6.294, 0.89], [-5.036, 3.777, 0.89], [-2.518, 1.259, 0.89], [-2.518, 3.777, 0.89], [0.0, 1.259, 0.89], [0.0, 3.777, 0.89], [-5.036, 6.294, 0.89], [-7.553, 3.777, 0.89], [-7.553, 6.294, 0.89], [-1.259, 3.777, 1.78], [-3.777, 1.259, 1.78], [1.259, 3.777, 1.78], [-1.259, 1.259, 1.78], [-6.294, 6.294, 1.78], [-8.812, 3.777, 1.78], [-3.777, 3.777, 1.78], [-3.777, 6.294, 1.78], [-6.294, 3.777, 1.78], [-1.259, 5.036, 2.67], [-3.777, 2.518, 2.67], [1.259, 5.036, 2.67], [-1.259, 2.518, 2.67], [-8.812, 2.518, 2.67], [1.259, 2.518, 2.67], [-3.777, 5.036, 2.67], [-6.294, 2.518, 2.67], [-6.294, 5.036, 2.67], [0.0, 2.518, 3.561], [0.0, 5.036, 3.561], [-7.553, 5.036, 3.561], [0.0, 0.0, 3.561], [-5.036, 5.036, 3.561], [-7.553, 2.518, 3.561], [-2.518, 2.518, 3.561], [-2.518, 5.036, 3.561], [-5.036, 2.518, 3.561], [-5.034, 6.291, 4.438], [-7.553, 6.295, 4.437], [-7.553, 3.779, 4.436], [-5.036, 3.771, 4.444], [-0.002, 1.27, 4.451], [-2.518, 6.289, 4.451], [-2.514, 3.77, 4.466], [-0.002, 3.787, 4.466], [-2.516, 1.255, 4.47], [-6.295, 6.279, 5.308], [-8.811, 3.789, 5.309], [-3.778, 6.302, 5.327], [-6.298, 3.769, 5.323], [-3.781, 3.764, 5.334], [1.269, 3.8, 5.334], [-3.786, 1.232, 5.359], [-1.253, 1.278, 5.38], [-1.258, 3.776, 5.397], [-8.806, 2.507, 6.151], [1.272, 2.554, 6.194], [-3.788, 5.055, 6.195], [-6.298, 4.994, 6.21], [-3.802, 2.466, 6.218], [-6.314, 2.542, 6.232], [1.296, 5.062, 6.253], [-1.244, 2.538, 6.323], [-1.274, 5.014, 6.316], [-5.035, 5.022, 7.068], [-7.607, 2.527, 7.071], [-7.557, 5.017, 7.079], [-9.979, 2.543, 7.106], [-5.06, 2.52, 7.121], [-2.601, 2.523, 7.173], [0.04, 5.032, 7.176], [-2.609, 5.033, 7.203], [0.095, 2.516, 7.203], [-5.102, 6.292, 7.894], [-7.441, 6.284, 7.891], [-4.706, 3.784, 7.928], [-2.395, 1.267, 7.974], [-7.987, 3.764, 7.958], [0.503, 1.254, 7.996], [-3.067, 3.755, 8.016], [-2.718, 6.33, 8.054], [0.204, 3.793, 8.1], [-6.27, 6.242, 8.707], [-3.998, 6.344, 8.733], [1.551, 3.818, 8.74], [-1.857, 1.274, 9.057], [-4.362, 1.315, 9.098], [-0.587, 3.835, 9.151], [-5.191, 3.786, 9.202], [-7.619, 3.774, 9.288], [-2.875, 3.62, 9.369], [-9.341, 3.916, 10.35], [-4.219, 2.743, 10.67], [-2.531, 5.161, 10.724], [-8.029, 6.449, 10.848], [-0.428, 3.676, 11.12], [-1.8, 1.343, 11.119], [-6.842, 2.697, 11.125], [-5.485, 5.111, 11.149], [-2.483, 3.387, 12.708], [-7.521, 4.655, 12.682], [-6.322, 7.146, 12.732], [-1.211, 5.848, 12.83], [-3.861, 5.869, 12.954], [-0.047, 1.977, 13.024], [-5.121, 3.223, 13.067], [1.161, 4.598, 13.164], [-5.844, 5.317, 14.703], [-2.075, 1.593, 14.786], [-7.132, 2.804, 14.746], [-0.821, 4.055, 14.778], [-9.754, 2.707, 15.141], [-3.469, 3.992, 15.098], [-8.506, 5.201, 15.1], [-4.76, 1.484, 15.158], [0.848, 4.743, 16.78], [-5.48, 3.537, 16.76], [-0.406, 2.239, 16.802], [-4.219, 5.997, 16.77], [-3.075, 2.179, 17.136], [-6.867, 5.926, 17.125], [-1.79, 4.645, 17.137], [-8.121, 3.428, 17.157], [-5.076, 1.641, 18.711], [1.233, 2.969, 18.858], [-3.836, 4.179, 18.8], [-0.014, 0.442, 18.851], [-6.477, 4.137, 19.144], [-0.164, 5.379, 19.163], [-5.226, 6.603, 19.135], [-1.43, 2.826, 19.174]]}}, {"contact_face": "(11-21)", "contact_strains_percent": [6.4, -1.8], "area_angstrom2": 50.7, "formula": "C152O16Rh33W11", "electron_barrier_eV": 3.5, "hole_barrier_eV": 1.8, "interface_energy_J_per_m2": -0.36, "k_mesh": [4, 4, 1], "largest_force_eV_per_angstrom": 0.301, "relaxation_settled": true, "thickest_mixed_layer_angstrom": 0.0, "contact_atoms": 44, "contact_atoms_over_3.6_angstrom_from_the_semiconductors": 36, "structure_from_the_learned_potential": {"lattice_angstrom": [[5.035, 5.035, 0.0], [-5.035, 5.035, 0.0], [-2.004, -0.469, 33.195]], "species": ["Rh", "Rh", "Rh", "W", "W", "Rh", "Rh", "Rh", "Rh", "Rh", "Rh", "W", "O", "O", "O", "O", "O", "O", "O", "O", "C", "C", "C", "C", "C", "C", "C", "C", "C", "C", "C", "C", "C", "C", "C", "C", "C", "C", "C", "C", "C", "C", "C", "C", "C", "C", "C", "C", "C", "C", "C", "C", "C", "C", "C", "C", "C", "C", "C", "C", "C", "C", "C", "C", "C", "C", "C", "C", "C", "C", "C", "C", "C", "C", "C", "C", "C", "C", "C", "C", "C", "C", "C", "C", "C", "C", "C", "C", "C", "C", "C", "C", "C", "C", "C", "C", "C", "C", "C", "C", "C", "C", "C", "C", "C", "C", "C", "C", "C", "C", "C", "C", "C", "C", "C", "C", "C", "C", "C", "C", "C", "C", "C", "C", "C", "C", "C", "C", "C", "C", "C", "C", "C", "C", "C", "C", "C", "C", "C", "C", "C", "C", "C", "C", "C", "C", "C", "C", "C", "C", "C", "C", "C", "C", "C", "C", "C", "C", "C", "C", "C", "C", "C", "C", "C", "C", "C", "C", "C", "C", "C", "C", "O", "O", "O", "O", "O", "O", "O", "O", "Rh", "W", "Rh", "Rh", "Rh", "Rh", "Rh", "W", "Rh", "W", "Rh", "Rh", "Rh", "Rh", "Rh", "W", "Rh", "Rh", "W", "Rh", "Rh", "Rh", "Rh", "W", "Rh", "Rh", "W", "Rh", "Rh", "Rh", "Rh", "W"], "cartesian_positions_angstrom": [[-0.657, 6.14, -12.42], [-1.505, 3.627, -12.413], [-0.552, 1.102, -12.324], [3.616, 3.621, -12.305], [1.844, 6.856, -11.291], [0.932, 4.349, -11.26], [-3.042, 6.866, -11.24], [-3.852, 4.342, -11.182], [3.348, 5.016, -10.208], [-0.467, 7.461, -10.204], [-0.941, 2.534, -10.144], [-1.329, 5.033, -9.981], [-0.082, 5.053, -8.426], [-2.482, 5.045, -8.408], [-5.003, 5.036, -8.301], [2.431, 5.023, -8.279], [-1.221, 2.478, -7.922], [-1.233, 7.605, -7.911], [1.276, 2.527, -7.908], [1.263, 7.553, -7.891], [-0.441, 5.041, -7.106], [-2.095, 5.038, -7.092], [0.012, 10.072, -7.092], [0.025, 2.519, -7.084], [2.492, 7.551, -7.089], [2.497, 2.522, -7.087], [-0.002, 7.557, -7.073], [2.494, 5.028, -7.07], [0.01, 1.262, -6.242], [-0.041, 3.781, -6.244], [2.512, 6.297, -6.242], [2.516, 3.773, -6.235], [0.005, 8.814, -6.236], [-0.044, 6.295, -6.236], [-2.478, 3.776, -6.242], [-2.472, 6.299, -6.241], [1.242, 6.282, -5.356], [-3.758, 6.28, -5.358], [1.242, 3.79, -5.355], [-3.762, 3.791, -5.356], [3.778, 6.292, -5.333], [3.776, 3.783, -5.326], [-1.26, 3.746, -5.314], [-1.258, 6.324, -5.307], [1.258, 2.516, -4.462], [1.259, 7.554, -4.462], [-3.77, 5.036, -4.456], [1.254, 5.037, -4.455], [3.778, 5.038, -4.448], [-1.259, 5.034, -4.44], [-1.258, 2.512, -4.436], [-1.258, 7.56, -4.432], [0.0, 0.0, -3.561], [0.0, 2.518, -3.561], [-2.518, 2.518, -3.561], [-2.518, 5.036, -3.561], [2.518, 2.518, -3.561], [2.518, 5.036, -3.561], [0.0, 5.036, -3.561], [0.0, 7.553, -3.561], [0.0, 1.259, -2.67], [0.0, 3.777, -2.67], [-2.518, 3.777, -2.67], [-2.518, 6.294, -2.67], [2.518, 3.777, -2.67], [2.518, 6.294, -2.67], [0.0, 6.294, -2.67], [0.0, 8.812, -2.67], [-3.777, 3.777, -1.78], [1.259, 1.259, -1.78], [-1.259, 1.259, -1.78], [-1.259, 3.777, -1.78], [-1.259, 6.294, -1.78], [3.777, 3.777, -1.78], [1.259, 3.777, -1.78], [1.259, 6.294, -1.78], [-3.777, 5.036, -0.89], [1.259, 2.518, -0.89], [-1.259, 2.518, -0.89], [-1.259, 5.036, -0.89], [-1.259, 7.553, -0.89], [3.777, 5.036, -0.89], [1.259, 5.036, -0.89], [1.259, 7.553, -0.89], [-2.518, 2.518, 0.0], [-2.518, 5.036, 0.0], [0.0, 0.0, 0.0], [0.0, 2.518, 0.0], [0.0, 5.036, 0.0], [0.0, 7.553, 0.0], [2.518, 2.518, 0.0], [2.518, 5.036, 0.0], [-2.518, 3.777, 0.89], [-2.518, 6.294, 0.89], [0.0, 1.259, 0.89], [0.0, 3.777, 0.89], [0.0, 6.294, 0.89], [0.0, 8.812, 0.89], [2.518, 3.777, 0.89], [2.518, 6.294, 0.89], [-1.259, 1.259, 1.78], [-1.259, 3.777, 1.78], [-3.777, 3.777, 1.78], [1.259, 1.259, 1.78], [1.259, 3.777, 1.78], [1.259, 6.294, 1.78], [-1.259, 6.294, 1.78], [3.777, 3.777, 1.78], [-1.259, 2.518, 2.67], [-1.259, 5.036, 2.67], [-3.777, 5.036, 2.67], [1.259, 2.518, 2.67], [1.259, 5.036, 2.67], [1.259, 7.553, 2.67], [-1.259, 7.553, 2.67], [3.777, 5.036, 2.67], [0.0, 0.0, 3.561], [0.0, 2.518, 3.561], [-2.518, 2.518, 3.561], [-2.518, 5.036, 3.561], [2.518, 2.518, 3.561], [2.518, 5.036, 3.561], [0.0, 5.036, 3.561], [0.0, 7.553, 3.561], [-2.516, 6.288, 4.451], [0.003, 1.253, 4.451], [2.517, 6.29, 4.446], [2.518, 3.78, 4.452], [-0.002, 3.781, 4.453], [-0.002, 8.818, 4.453], [-2.52, 3.782, 4.447], [0.001, 6.29, 4.45], [3.776, 6.289, 5.335], [1.261, 1.253, 5.338], [-1.258, 6.29, 5.335], [1.26, 6.286, 5.34], [3.775, 3.787, 5.339], [1.26, 3.78, 5.341], [-1.265, 3.787, 5.337], [-3.776, 3.781, 5.338], [-1.261, 2.52, 6.195], [-1.263, 7.554, 6.197], [1.254, 2.517, 6.211], [1.258, 7.55, 6.208], [-3.775, 5.037, 6.246], [1.26, 5.033, 6.247], [-1.259, 5.041, 6.252], [3.776, 5.037, 6.253], [-2.493, 2.52, 7.069], [-0.029, 7.557, 7.072], [-0.028, 2.52, 7.075], [-2.5, 7.551, 7.076], [-5.013, 5.036, 7.157], [-2.54, 5.039, 7.156], [2.494, 5.035, 7.16], [0.024, 5.041, 7.156], [-2.516, 3.739, 8.004], [-0.002, 8.773, 8.012], [0.008, 3.74, 8.004], [0.004, 1.304, 8.01], [2.515, 6.339, 8.014], [2.508, 3.732, 8.012], [-2.528, 6.34, 8.018], [-0.002, 6.341, 8.014], [1.261, 8.397, 8.83], [1.255, 6.732, 8.849], [-1.253, 3.759, 8.846], [-1.267, 8.774, 8.854], [-1.265, 6.314, 8.853], [-1.254, 1.305, 8.846], [1.254, 3.362, 8.881], [1.256, 1.679, 8.884], [3.782, 5.035, 9.668], [-1.252, 5.042, 9.669], [-1.255, 2.531, 9.697], [-1.267, 7.555, 9.704], [1.231, 3.86, 10.128], [1.261, 8.767, 10.149], [1.191, 1.261, 10.162], [1.25, 6.377, 10.178], [-2.826, 5.062, 11.683], [1.445, 7.587, 11.711], [2.836, 5.246, 11.753], [1.359, 2.724, 11.805], [-0.76, 8.222, 12.771], [-1.176, 3.199, 12.803], [-0.073, 5.683, 12.852], [-0.078, 0.743, 12.872], [-2.557, 6.487, 13.897], [1.598, 3.965, 13.895], [2.331, 6.456, 14.026], [-3.489, 3.981, 14.028], [-0.991, 4.626, 15.113], [-0.034, 2.146, 15.073], [4.074, 4.657, 15.096], [-0.126, 7.14, 15.053], [-2.621, 2.831, 16.266], [1.493, 5.357, 16.283], [-3.445, 5.382, 16.246], [2.415, 2.854, 16.229], [-0.95, 1.032, 17.392], [-0.039, 8.593, 17.387], [-0.96, 6.083, 17.387], [-0.141, 3.558, 17.392], [2.418, 4.262, 18.551], [1.488, 1.758, 18.516], [1.593, 6.778, 18.542], [-2.626, 4.283, 18.529], [-0.963, 7.497, 19.671], [-0.037, 4.968, 19.685], [-0.986, 2.471, 19.67], [4.896, 5.005, 19.742]]}, "structure_relaxed_in_r2scan": {"lattice_angstrom": [[5.035, 5.035, 0.0], [-5.035, 5.035, 0.0], [-2.224, -0.47, 33.081]], "species": ["Rh", "Rh", "Rh", "W", "W", "Rh", "Rh", "Rh", "Rh", "Rh", "Rh", "W", "O", "O", "O", "O", "O", "O", "O", "O", "C", "C", "C", "C", "C", "C", "C", "C", "C", "C", "C", "C", "C", "C", "C", "C", "C", "C", "C", "C", "C", "C", "C", "C", "C", "C", "C", "C", "C", "C", "C", "C", "C", "C", "C", "C", "C", "C", "C", "C", "C", "C", "C", "C", "C", "C", "C", "C", "C", "C", "C", "C", "C", "C", "C", "C", "C", "C", "C", "C", "C", "C", "C", "C", "C", "C", "C", "C", "C", "C", "C", "C", "C", "C", "C", "C", "C", "C", "C", "C", "C", "C", "C", "C", "C", "C", "C", "C", "C", "C", "C", "C", "C", "C", "C", "C", "C", "C", "C", "C", "C", "C", "C", "C", "C", "C", "C", "C", "C", "C", "C", "C", "C", "C", "C", "C", "C", "C", "C", "C", "C", "C", "C", "C", "C", "C", "C", "C", "C", "C", "C", "C", "C", "C", "C", "C", "C", "C", "C", "C", "C", "C", "C", "C", "C", "C", "C", "C", "C", "C", "C", "C", "O", "O", "O", "O", "O", "O", "O", "O", "Rh", "W", "Rh", "Rh", "Rh", "Rh", "Rh", "W", "Rh", "W", "Rh", "Rh", "Rh", "Rh", "Rh", "W", "Rh", "Rh", "W", "Rh", "Rh", "Rh", "Rh", "W", "Rh", "Rh", "W", "Rh", "Rh", "Rh", "Rh", "W"], "cartesian_positions_angstrom": [[-0.498, 6.105, -12.311], [-1.339, 3.598, -12.313], [-0.386, 1.035, -12.188], [3.707, 3.588, -12.186], [2.053, 6.818, -11.157], [1.161, 4.355, -11.157], [-2.89, 6.839, -11.132], [-3.613, 4.316, -11.04], [3.528, 4.978, -9.954], [-0.299, 7.495, -10.145], [-0.767, 2.491, -10.045], [-1.238, 5.012, -9.95], [-0.076, 5.058, -8.39], [-2.456, 5.039, -8.406], [-5.091, 5.043, -8.436], [2.393, 5.005, -8.321], [-1.227, 2.525, -7.9], [-1.236, 7.561, -7.914], [1.266, 2.513, -7.87], [1.259, 7.557, -7.871], [-0.439, 5.038, -7.081], [-2.092, 5.036, -7.091], [-0.445, 10.068, -7.144], [0.017, 2.514, -7.059], [2.505, 7.55, -7.074], [2.515, 2.519, -7.068], [-0.014, 7.553, -7.061], [2.916, 5.029, -7.09], [-0.042, 1.246, -6.244], [-0.038, 3.782, -6.232], [2.553, 6.29, -6.232], [2.562, 3.78, -6.225], [-0.042, 8.818, -6.243], [-0.038, 6.287, -6.228], [-2.483, 3.781, -6.244], [-2.477, 6.287, -6.235], [1.258, 6.269, -5.371], [-3.781, 6.264, -5.383], [1.261, 3.799, -5.377], [-3.78, 3.81, -5.381], [3.775, 6.321, -5.306], [3.779, 3.754, -5.298], [-1.264, 3.745, -5.301], [-1.258, 6.322, -5.295], [1.258, 2.516, -4.479], [1.258, 7.556, -4.48], [-3.776, 5.039, -4.465], [1.26, 5.032, -4.466], [3.778, 5.039, -4.44], [-1.261, 5.033, -4.44], [-1.259, 2.514, -4.419], [-1.258, 7.556, -4.419], [0.0, 0.0, -3.561], [0.0, 2.518, -3.561], [-2.518, 2.518, -3.561], [-2.518, 5.036, -3.561], [2.518, 2.518, -3.561], [2.518, 5.036, -3.561], [0.0, 5.036, -3.561], [0.0, 7.553, -3.561], [0.0, 1.259, -2.67], [0.0, 3.777, -2.67], [-2.518, 3.777, -2.67], [-2.518, 6.294, -2.67], [2.518, 3.777, -2.67], [2.518, 6.294, -2.67], [0.0, 6.294, -2.67], [0.0, 8.812, -2.67], [-3.777, 3.777, -1.78], [1.259, 1.259, -1.78], [-1.259, 1.259, -1.78], [-1.259, 3.777, -1.78], [-1.259, 6.294, -1.78], [3.777, 3.777, -1.78], [1.259, 3.777, -1.78], [1.259, 6.294, -1.78], [-3.777, 5.036, -0.89], [1.259, 2.518, -0.89], [-1.259, 2.518, -0.89], [-1.259, 5.036, -0.89], [-1.259, 7.553, -0.89], [3.777, 5.036, -0.89], [1.259, 5.036, -0.89], [1.259, 7.553, -0.89], [-2.518, 2.518, 0.0], [-2.518, 5.036, 0.0], [0.0, 0.0, 0.0], [0.0, 2.518, 0.0], [0.0, 5.036, 0.0], [0.0, 7.553, 0.0], [2.518, 2.518, 0.0], [2.518, 5.036, 0.0], [-2.518, 3.777, 0.89], [-2.518, 6.294, 0.89], [0.0, 1.259, 0.89], [0.0, 3.777, 0.89], [0.0, 6.294, 0.89], [0.0, 8.812, 0.89], [2.518, 3.777, 0.89], [2.518, 6.294, 0.89], [-1.259, 1.259, 1.78], [-1.259, 3.777, 1.78], [-3.777, 3.777, 1.78], [1.259, 1.259, 1.78], [1.259, 3.777, 1.78], [1.259, 6.294, 1.78], [-1.259, 6.294, 1.78], [3.777, 3.777, 1.78], [-1.259, 2.518, 2.67], [-1.259, 5.036, 2.67], [-3.777, 5.036, 2.67], [1.259, 2.518, 2.67], [1.259, 5.036, 2.67], [1.259, 7.553, 2.67], [-1.259, 7.553, 2.67], [3.777, 5.036, 2.67], [0.0, 0.0, 3.561], [0.0, 2.518, 3.561], [-2.518, 2.518, 3.561], [-2.518, 5.036, 3.561], [2.518, 2.518, 3.561], [2.518, 5.036, 3.561], [0.0, 5.036, 3.561], [0.0, 7.553, 3.561], [-2.519, 6.289, 4.451], [-0.002, 1.252, 4.451], [2.519, 6.289, 4.452], [2.515, 3.782, 4.452], [-0.003, 3.784, 4.45], [0.001, 8.82, 4.45], [-2.515, 3.782, 4.452], [0.003, 6.288, 4.451], [3.777, 6.281, 5.343], [1.257, 1.254, 5.344], [-1.258, 6.288, 5.338], [1.26, 6.29, 5.344], [3.776, 3.778, 5.339], [1.256, 3.778, 5.344], [-1.258, 3.783, 5.342], [-3.776, 3.782, 5.342], [-1.258, 2.515, 6.195], [-1.262, 7.55, 6.202], [1.254, 2.517, 6.221], [1.258, 7.554, 6.215], [-3.775, 5.035, 6.251], [1.257, 5.034, 6.248], [-1.257, 5.037, 6.259], [3.779, 5.028, 6.262], [-2.49, 2.515, 7.074], [-0.028, 7.55, 7.081], [-0.03, 2.517, 7.085], [-2.496, 7.545, 7.084], [-5.01, 5.038, 7.164], [-2.539, 5.036, 7.162], [2.493, 5.031, 7.161], [0.025, 5.03, 7.163], [-2.525, 3.735, 8.015], [0.009, 8.774, 8.02], [0.005, 3.736, 8.023], [0.008, 1.299, 8.021], [2.513, 6.331, 8.016], [2.509, 3.731, 8.018], [-2.528, 6.331, 8.023], [0.007, 6.328, 8.022], [1.263, 8.372, 8.856], [1.26, 6.722, 8.86], [-1.261, 3.756, 8.859], [-1.262, 8.777, 8.854], [-1.263, 6.295, 8.861], [-1.257, 1.292, 8.857], [1.258, 3.36, 8.897], [1.26, 1.673, 8.892], [3.777, 5.036, 9.677], [-1.269, 5.028, 9.685], [-1.262, 2.517, 9.702], [-1.253, 7.551, 9.687], [1.229, 3.837, 10.147], [1.268, 8.716, 10.181], [1.216, 1.247, 10.157], [1.248, 6.334, 10.17], [-2.968, 5.001, 11.695], [1.382, 7.481, 11.743], [2.849, 5.233, 11.789], [1.384, 2.697, 11.832], [-0.808, 8.161, 12.821], [-1.223, 3.103, 12.855], [-0.154, 5.611, 12.886], [-0.1, 0.709, 12.904], [-2.641, 6.444, 13.932], [1.497, 3.915, 13.919], [2.242, 6.377, 14.072], [-3.544, 3.921, 14.058], [-1.088, 4.582, 15.165], [-0.137, 2.09, 15.136], [4.012, 4.599, 15.111], [-0.196, 7.089, 15.089], [-2.697, 2.772, 16.302], [1.415, 5.313, 16.336], [-3.509, 5.35, 16.256], [2.338, 2.825, 16.253], [-1.058, 0.971, 17.424], [-0.109, 8.552, 17.41], [-1.058, 6.064, 17.406], [-0.229, 3.512, 17.412], [2.341, 4.206, 18.59], [1.411, 1.714, 18.527], [1.539, 6.729, 18.563], [-2.684, 4.253, 18.515], [-1.04, 7.463, 19.712], [-0.116, 4.942, 19.683], [-1.071, 2.444, 19.667], [4.832, 4.958, 19.746]]}}], "run_times": ["structure search with the learned potential PET-MAD, 2 runs (212 to 236 atoms): 1,417 to 2,612 s each on 16 vCPUs (AMD EPYC).", "r²SCAN relaxation in our DFT code, 2 runs (212 to 236 atoms): 474 to 951 s each on 16 vCPUs (Intel Xeon).", "r²SCAN single point in our DFT code, 2 runs (212 to 236 atoms): 842 to 3,367 s each on 16 vCPUs (Intel Xeon)."]}